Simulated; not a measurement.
{"formula": "LaPdPb", "space_group": "P-62m", "property": "plasma frequency and Fermi velocity", "method": {"name": "r²SCAN", "program": "The DFT code and BoltzTraP2 26.3.1", "known_error": "In our tests on 28 metals, its plasma frequencies missed the measured ones by 13% in the median and were mostly too high, most of all in the magnets Fe and FeSn, at 1.7 and 2.6 times the measured."}, "notes": ["BoltzTraP2 interpolated the bands from 228 irreducible k-points. The sums over the Fermi surface are at 300 K, without spin–orbit coupling. The plasma frequency is Drude's, unscreened. All electrons are taken to have one mean free path λ, which isn't calculated. Correlations that make electrons heavier are left out."], "values": {"plasma_frequency_eV": 2.17, "rms_fermi_velocity_1e5_m_per_s": 3.87, "resistivity_times_mean_free_path_1e-16_ohm_m2": 41.3, "lowest_plasma_frequency_eV": 1.81, "highest_plasma_frequency_eV": 2.76, "resistivity_times_mean_free_path_along_best_axis_1e-16_ohm_m2": 25.2, "resistivity_times_mean_free_path_along_worst_axis_1e-16_ohm_m2": 60.6}, "structure": {"cell": {"a": 7.853, "c": 4.218}, "sites": [["La", "3f", 0.4111, 0, 0], ["Pd", "1a", 0, 0, 0], ["Pd", "2d", "1/3", "2/3", 0.5], ["Pb", "3g", 0.7465, 0, 0.5]], "relaxed_in": "r²SCAN", "starting_structure": "a calculated one from the Materials Project"}, "ground_state": {"method": "r²SCAN", "program": "dft", "energy_above_hull_meV_per_atom": 0, "magnetic_order": "none"}, "notes_on_the_results": {"notes": ["The plasma frequency is 1.81 eV in the ab plane and 2.76 along c, with a root mean square of 2.17. On their own k-mesh, these sums have 0.30 states per eV and atom at the Fermi level.", "The resistivity times λ is 60.6 × 10⁻¹⁶ Ω m² in the ab plane and 25.2 along c, with a harmonic mean of 41.3."]}, "run_times": {"this_property": ["r²SCAN single point with band energies (9 atoms, 250 k-points, bands at 42 k-points): 30 s on 4 vCPUs (AMD EPYC).", "r²SCAN single point with band energies, 4 runs (9 atoms, 250 k-points): from 21 s (bands at 108 k-points) to 39 s (bands at 320 k-points) on 16 vCPUs (AMD EPYC), summing to 2.0 min.", "BoltzTraP2, band interpolation and Boltzmann transport, 3 runs (9 atoms, 7 bands): from 3 s (42 irreducible k-points) to 4 s (228 irreducible k-points) on 4 vCPUs (AMD EPYC), summing to 11 s.", "Together these used 35 vCPU-minutes."]}}